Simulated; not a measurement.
{"property": "capture of carriers at a defect's level", "host": "polar orthorhombic HfO₂", "formula": "HfO2", "space_group": "Pca2_1", "defect": "a vacancy of O", "symbol": "v_O", "level": "(+2/+1)", "lies_on": "site 2 of O's 2 kinds (4 Hf at a mean 2.18 Å in the crystal)", "series": ["Capture at the levels of v_O in polar orthorhombic HfO₂", "Capture at the (+2/+1) level of v_O in polar orthorhombic HfO₂, alone and with a neighbouring defect", "Capture at the (+2/+1) level of defects on a site of O in polar orthorhombic HfO₂", "Capture at the (+2/+1) level of a vacancy on an anion's site, in several hosts"], "method": "Every value is calculated by DFT, and not measured, in our plane-wave PAW DFT code. Each is under its method's name: the screened hybrid HSE06; DD-r²SCAN, which is r²SCAN with a share of 1/ε∞ = 0.212 of unscreened exact exchange; the middle-range hybrid HISS; or plain r²SCAN, whose gap is too narrow. The cell has 144 sites, on r²SCAN's lattice, with one mean-value k-point and smooth cutoffs centred on 510 eV (HSE06 and HISS) and 540 eV (DD-r²SCAN and r²SCAN). Each charge's start came from a search of many sites, shapes and spins in r²SCAN and HSE06, on an earlier build. HSE06 relaxed those starts. To find two states that a downhill path joins, one charge's structure is then given the other charge and relaxed. Each method relaxed both states at those spins, and followed each along the line through the minima, with closed shells kept unpolarised. Lower electronic states were searched for at both minima's structures, and not at the other points. The points take a looser SCF tolerance than the default, which moved a test's energy by under 0.2 meV. Where the carrier leaves its orbital on the defect, the difference of the two curves is extended as a straight line. Levels have Kumagai and Oba's correction (Phys. Rev. B 89, 195205), and count from that method's own band edges. The ions beyond the cell are added, as a second vibration that a point charge displaces, to the relaxation energies, Huang–Rhys factors, light, barriers and cross-sections. Cross-sections follow Alkauskas, Yan and Van de Walle (Phys. Rev. B 90, 075202), on each method's anharmonic curves. All take HSE06's electron–phonon coupling with the bands within 26 meV of the edge, uncorrected for the cell's charge, and a point charge's Sommerfeld factor at HSE06's harmonic mean mass. That analysis is by our own code. There is no spin–orbit coupling, dispersion term, vibrational entropy or narrowing of the gap by vibrations.", "lab_check": {"result": "This kind missed most of the marks that were set before it was compared with measurements. Only its levels passed. The figures are HSE06's, mostly for Si, Ge and GaN, and no gate oxide or silicon nitride was checked.", "levels": "Passed in HSE06 and DD-r²SCAN, and missed in the other two. 55 of 57 were found, and missed by 0.13 eV on average (10% of the gap), and by up to 0.67. DD-r²SCAN's missed by 0.13, HISS's by 0.18 and r²SCAN's by 0.28. Differences within a host missed by 0.14 eV, which is 90% of their mean size, though those over 0.2 eV had the right sign in 93% of pairs. The only three in oxides (Ga₂O₃ and ZnO) were all about 0.4 eV too shallow (34 to 71% of their depth). HSE06's gaps of GaN and AlN are 8% too narrow, and the other hybrids' 5 to 16% too wide. Oxides' gaps may be further off.", "relaxation_energies": "Missed. 20 were too large by 0.17 eV on average (53% of the measured mean), as an offset and not a factor, and the other hybrids' were larger still. In GaN about 0.07 eV of that comes from how the measured ones are defined. Changes within a host were good to 28%, and those over 0.1 eV had the right sign in 96% of pairs. Ten phonon energies were 37% too low, largely as they leave out the ions beyond the cell.", "light": "Missed. All 16 energies were too low, by 0.45 eV on average (17%; DD-r²SCAN's missed by 12% and HISS's by 11%) and by up to 1.3 in ZnO, though changes over 0.2 eV within a host all had the right sign. Ten widths in GaN were within 11% on average, but their order was unreliable.", "cross_sections": "Missed badly. 30 of 44 got a value. The 16 that release under three times their relaxation energy were off by a median factor of 10, and by up to 10⁵. The other 14 were off by a median factor of about 6,000, and by up to 10¹⁰ or more, nearly all too low, as were all 7 at attractive centres.", "barriers": "Missed. The cross-sections' own had a value for only 11, which missed by 0.02 eV on average, or as much as their size. Of the 16 classical barriers on the curves, 8 were under 0.1 eV, and the rest were 0.12 to 2.3 eV. So a high barrier or a small cross-section here doesn't show that the real capture is slow."}, "known_error": "A random sample, of 69 levels of 25 defects, was repeated in HSE06 in a cell about twice as large, at one k-point. In gaps over 2 eV the levels moved by 0.3% of the gap on average, the relaxation energies by 1.5% of their mean and the barriers by 5% of theirs. In narrower gaps those were 1.3%, 7% and 27%, the last mostly in a few cases. Cross-sections typically moved under twofold, but at worst by over 10⁵ (in Ge). By the later, fuller set of those repeats, about one in nine distances between the minima, and one in seven Huang–Rhys factors, moved by 10% or more. Searching 26 crossings in all coordinates changed their barriers by about 20% of their mean, and lowered 5 by over 0.1 eV. In a small cell, VASP's HSE06 repeated 172 sums of the two relaxation energies to 0.3% of their mean in the wider gaps, and to 0.5% in the narrower. In one more it ended in another electronic state, and was 55% higher. A barrier that rests on an extended curve is rough. Searching 61 defects again, with three times the random moves, found a lower state at 7 of their 183 stable charges (4%).", "definitions": "Q is the mass-weighted distance along the straight line from the higher charge's minimum (x = 0) to the lower's (x = 1). A charge's relaxation energy is its energy at the other's structure above its own minimum. Its phonon energy is from the cell's curvature along Q about that minimum, and its Huang–Rhys factor counts the phonons in its relaxation. A barrier on the curves is the least classical energy at which the two states meet, with the carrier at its band's edge. Tunnelling or a crossing off the line can make a real activation energy far lower, and a repulsive centre's field adds to it. Marcus's is (released − λ)²/4λ, for the mean relaxation energy λ, where the two are within twofold. A capture is inverted if it releases more than the final charge's relaxation energy. Light's energies are vertical ones, between the level and that band's edge. They're given where they lie in the gap and both charges keep the carrier on the defect, and don't show that it glows. A width is at half height, for a Gaussian. It takes one vibration along the line for all those in the cell, and so is narrower than they would give wherever soft and stiff ones both take part. A cross-section is for direct capture by many phonons alone, into one final structure, and is the coefficient over √(3kT/m), with the density-of-states mass. It leaves out capture through excited or hydrogen-like states, other vibrations, Auger capture and light, so a real one can be far larger. The carrier is taken to be in its band, though many oxides trap holes by themselves. A host's atom between the sites, with an empty site beside it, has sometimes just swung aside by about 1 Å, with its bonds whole. A small v is a vacancy.", "notes_with_values_in_HSE06_unless_they_name_another_method": ["Some of these results are doubtful; see the notes after them."], "band_gap_eV": {"HSE06": 6.09, "DD-r²SCAN": 6.88, "HISS": 6.97, "r²SCAN": 4.94}, "level_above_valence_band_eV": {"HSE06": 3.76, "DD-r²SCAN": 4.15, "HISS": 4.4, "r²SCAN": 2.95}, "distance_between_the_minima_u½Å": {"HSE06": 5.38, "DD-r²SCAN": 5.28, "HISS": 5.25, "r²SCAN": 5.24}, "longest_move_of_an_atom_Å": {"HSE06": 0.3, "DD-r²SCAN": 0.3, "HISS": 0.29, "r²SCAN": 0.29}, "part_of_each_relaxation_energy_from_ions_beyond_the_cell_eV": 0.29, "states": [{"charge": 2, "net_spin_μB": 0, "structure_in_HSE06": "A 4-fold site of O is empty. Of the host's other atoms, these have drawn together: Hf–O from 3.25 to 2.61 Å.", "relaxation_energy_eV": {"HSE06": 1.4, "DD-r²SCAN": 1.44, "HISS": 1.5, "r²SCAN": 1.32}, "phonon_energy_meV": {"HSE06": 18, "DD-r²SCAN": 19, "HISS": 19, "r²SCAN": 18}, "Huang_Rhys_factor": {"HSE06": 65.0, "DD-r²SCAN": 65.0, "HISS": 67.0, "r²SCAN": 61.0}}, {"charge": 1, "net_spin_μB": 1, "structure_in_HSE06": "A 4-fold site of O is empty.", "relaxation_energy_eV": {"HSE06": 1.48, "DD-r²SCAN": 1.53, "HISS": 1.59, "r²SCAN": 1.38}, "phonon_energy_meV": {"HSE06": 21, "DD-r²SCAN": 21, "HISS": 22, "r²SCAN": 20}, "Huang_Rhys_factor": {"HSE06": 62.0, "DD-r²SCAN": 62.0, "HISS": 63.0, "r²SCAN": 57.0}}], "electron_capture": {"reaction": "v_O(+2) + e⁻ → v_O(+1)", "centre": "attractive", "energy_released_eV": {"HSE06": 2.33, "DD-r²SCAN": 2.72, "HISS": 2.57, "r²SCAN": 1.99}, "barrier_rests_on_an_extended_curve_in": "HSE06, DD-r²SCAN, HISS and r²SCAN", "barrier_on_the_curves_eV": {"DD-r²SCAN": "0.2 to 0.4, by where the extension begins", "r²SCAN": 0.08}, "Marcus's_barrier_eV": {"HSE06": 0.14, "DD-r²SCAN": 0.26, "HISS": 0.17, "r²SCAN": 0.08}, "emitted_light_eV": {"HSE06": 0.85, "DD-r²SCAN": 1.19, "HISS": 0.97, "r²SCAN": 0.61}, "its_width_at_0_K_eV": {"HSE06": 0.48, "DD-r²SCAN": 0.49, "HISS": 0.5, "r²SCAN": 0.46}, "absorbed_light_that_frees_the_carrier_eV": {"HSE06": 3.73, "DD-r²SCAN": 4.16, "HISS": 4.06, "r²SCAN": 3.31}, "doubts_on_the_cross_section": "An attractive centre often captures much faster through its hydrogen-like states. A value over 2.2e-14 cm² passes what s-wave scattering allows at 300 K, so it only shows that the capture is very fast.", "direct_multiphonon_cross_section_at_300_K_cm²": {"HSE06": 4.5e-15, "HISS": 1.9e-15, "r²SCAN": 2.7e-14}, "its_range_among_the_hybrids_in_decades": 0.4, "in_HSE06": {"coupling_eV_per_u½Å": 0.013, "coupling_taken_at": "v_O(+1)", "Sommerfeld_factor_at_300_K": 20.0, "coefficient_at_300_K_cm³_per_s": 3.8e-08, "cross_section_cm²": {"150 K": 2.2e-15, "450 K": 7.6e-15}, "its_activation_energy_near_300_K_eV": 0.03}}, "hole_capture": {"reaction": "v_O(+1) + h⁺ → v_O(+2)", "centre": "repulsive", "energy_released_eV": {"HSE06": 3.76, "DD-r²SCAN": 4.15, "HISS": 4.4, "r²SCAN": 2.95}, "Marcus's_barrier_eV": {"HSE06": 0.93, "DD-r²SCAN": 1.2, "HISS": 1.32, "r²SCAN": 0.47}, "emitted_light_eV": {"HSE06": 2.36, "DD-r²SCAN": 2.71, "HISS": 2.9, "r²SCAN": 1.63}, "its_width_at_0_K_eV": {"HSE06": 0.48, "DD-r²SCAN": 0.49, "HISS": 0.5, "r²SCAN": 0.47}, "absorbed_light_that_frees_the_carrier_eV": {"HSE06": 5.24, "DD-r²SCAN": 5.69, "HISS": 6.0, "r²SCAN": 4.33}, "direct_multiphonon_cross_section_at_300_K_cm²": {"HSE06": "under 1e-24", "DD-r²SCAN": "under 1e-24", "HISS": "under 1e-24", "r²SCAN": 2.1e-23}, "in_HSE06": {"coupling_eV_per_u½Å": 0.011, "coupling_taken_at": "v_O(+2)", "Sommerfeld_factor_at_300_K": 0.0097}}, "agreement_between_methods": {"the_level_lies": {"in the gap's upper half": "HSE06, DD-r²SCAN, HISS and r²SCAN"}, "the_lower_barrier_on_the_curves_is": {"the electron's": "HSE06, HISS and r²SCAN"}, "the_electron's_capture_is": {"inverted": "HSE06, DD-r²SCAN, HISS and r²SCAN"}, "the_hole's_capture_is": {"inverted": "HSE06, DD-r²SCAN, HISS and r²SCAN"}, "range_of_λ_among_the_hybrids_as_percent_of_its_mean": 7}, "atoms_in_HSE06": {"orbital_that_takes_the_carrier": "By Löwdin's projections at x = 0.5 and one k-point, which can make like atoms differ, it has 25% on Hf4 (mostly d), 22% on Hf1 (mostly d), 14% on Hf2 (mostly d) and 10% on Hf3 (mostly d), and 2% on the half of the atoms that is furthest from the defect.", "bonds_and_near_distances_that_change_most_Å_from_+2_to_+1": ["Hf4–O9 2.606 → 3.132", "Hf1–Hf4 3.908 → 3.567", "Hf4–Hf2 3.762 → 3.495", "Hf3–Hf4 3.978 → 3.720", "Hf2–O8 2.929 → 3.113", "O4–Hf7 2.487 → 2.389", "Hf5–O1 2.420 → 2.327", "O2–Hf6 2.424 → 2.332", "Hf4–O7 2.023 → 2.111"], "shortest_distances_between_a_vacancy's_neighbours_Å": ["Hf–Hf 3.76 → 3.49 (3.41 in the perfect crystal)", "Hf–Hf 3.74 → 3.64 (3.46 in the perfect crystal)", "Hf–Hf 3.82 → 3.64 (3.52 in the perfect crystal)", "Hf–Hf 3.91 → 3.57 (3.46 in the perfect crystal)", "Hf–Hf 3.98 → 3.72 (3.52 in the perfect crystal)", "Hf–Hf 4.17 → 4.05 (3.90 in the perfect crystal)"], "columns": "atom | place at x = 0, in Å from the defect's middle | move to x = 1, in Å | moments at x = 0 and 1, in μB | Bader charges likewise", "nearest_atoms": ["O1 | -0.18 0.02 -2.21 | -0.01 0.00 -0.16 | 0.00 0.03 | -1.42 -1.43", "Hf1 | 1.51 1.09 -1.31 | -0.07 -0.07 0.04 | 0.00 0.21 | 2.74 2.61", "O2 | -0.14 -0.06 2.28 | -0.03 0.05 0.12 | 0.00 0.03 | -1.42 -1.43", "Hf2 | -1.30 -1.50 -1.25 | 0.04 0.07 -0.01 | 0.00 0.15 | 2.75 2.68", "O3 | -0.56 -2.23 0.56 | -0.10 -0.06 0.01 | 0.00 0.04 | -1.40 -1.42", "O4 | -2.40 -0.25 0.01 | -0.09 -0.06 0.00 | 0.00 0.02 | -1.40 -1.42", "Hf3 | -1.65 1.11 1.41 | 0.01 -0.04 -0.05 | 0.00 0.10 | 2.75 2.72", "O5 | 2.46 -0.42 0.02 | 0.12 0.01 -0.01 | 0.00 0.03 | -1.42 -1.43", "Hf4 | 1.25 -1.60 1.51 | -0.14 0.17 -0.21 | 0.00 0.25 | 2.77 2.45", "O6 | -0.63 2.54 0.45 | -0.03 0.04 0.05 | 0.00 0.01 | -1.39 -1.40", "O7 | 0.49 -2.39 3.21 | 0.04 0.03 -0.11 | 0.00 0.01 | -1.37 -1.38", "Hf5 | 1.06 -1.41 -3.72 | 0.00 0.02 -0.03 | 0.00 0.00 | 2.78 2.78", "Hf6 | 1.41 1.02 3.79 | 0.00 -0.03 -0.01 | 0.00 0.00 | 2.79 2.79", "O8 | -3.21 -2.94 0.44 | -0.07 -0.07 0.07 | 0.00 0.00 | -1.39 -1.39", "Hf7 | -4.19 -1.38 1.30 | 0.00 0.00 -0.01 | 0.00 0.00 | 2.79 2.78", "O9 | 3.00 -2.93 2.92 | 0.13 -0.12 0.15 | 0.00 0.00 | -1.40 -1.38"]}, "curves_in_HSE06": {"columns": "x | Q in u½Å | the cell's energy in eV above its own minimum, of v_O(+2) | of v_O(+1). Brackets mark a point that the curve leaves out, as one charge's electrons are changing their state there or before it, and a dash one that wasn't obtained.", "points": ["-1.30 | -6.99 | 2.676 | –", "-1.02 | -5.46 | 1.453 | –", "-0.70 | -3.79 | 0.634 | (2.592)", "-0.36 | -1.92 | 0.151 | (1.957)", "0.00 | 0.00 | 0.000 | 1.188", "0.25 | 1.34 | 0.069 | 0.708", "0.50 | 2.69 | 0.273 | 0.331", "0.75 | 4.03 | 0.616 | 0.087", "1.00 | 5.38 | 1.106 | 0.000", "1.32 | 7.10 | 1.967 | 0.158", "1.62 | 8.71 | 3.030 | 0.615", "1.92 | 10.33 | 4.366 | 1.413", "2.23 | 12.00 | 6.029 | 2.610"]}, "host_crystal": {"primitive_cell_Å": ["0.0000 5.0301 0.0000", "0.0000 0.0000 5.0588", "5.2461 0.0000 0.0000"], "supercell_matrix": [[-2, 1, -1], [1, -2, -1], [-1, -2, 1]], "nearest_image_Å": 12.4, "means_over_directions_in_r²SCAN": {"optical_permittivity": 4.71, "static_permittivity": 21.6, "mean_longitudinal_optical_phonon_meV": 81}, "masses_of_one_band_and_valley_in_HSE06": {"electron": {"density_of_states": 1.9, "harmonic_mean": 1.8}, "hole": {"density_of_states": 3.5, "harmonic_mean": 1.9}}}, "notes_on_the_results": {"notes_with_values_in_HSE06_unless_they_name_another_method": ["This v_O(+1) lies 0.03 eV above the lowest that was found at that charge, which lies on site 1 of O's 2 kinds (3 Hf at a mean 2.10 Å in the crystal). The level between the two charges' lowest states, which needs a change of site, is at 3.73 eV from the valence band's edge."]}, "run_times": ["HSE06 relaxation and search for lower electronic states in our DFT code, 2 runs (143 atoms): 29 s each on one H200.", "HSE06 relaxation and search for lower electronic states in our DFT code (143 atoms): 28 s on one H100.", "HSE06 in our DFT code: both charges' relaxations, the points of both curves, and the searches for lower electronic states (143 atoms): 204 s on one H200.", "HSE06 relaxation of the perfect supercell, and band edges in the primitive cell, in our DFT code (144 atoms): 20 s on one H200.", "HSE06 electron–phonon couplings with the band edges in our DFT code (143 atoms): 175 s on one H200.", "DD-r²SCAN in our DFT code: both charges' relaxations, the points of both curves, and the searches for lower electronic states (143 atoms): 249 s on one H200.", "DD-r²SCAN relaxation of the perfect supercell, and band edges in the primitive cell, in our DFT code (144 atoms): 23 s on one H200.", "HISS in our DFT code: both charges' relaxations, the points of both curves, and the searches for lower electronic states (143 atoms): 237 s on one H200.", "HISS relaxation of the perfect supercell, and band edges in the primitive cell, in our DFT code (144 atoms): 46 s on one H200.", "r²SCAN in our DFT code: both charges' relaxations, the points of both curves, and the searches for lower electronic states (143 atoms): 998 s on 32 vCPUs (AMD EPYC).", "r²SCAN relaxation of the perfect supercell, and band edges in the primitive cell, in our DFT code (144 atoms): 34 s on 32 vCPUs (AMD EPYC)."]}